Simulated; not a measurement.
{"formula": "YFe2Co9", "space_group": "P4/mbm", "property": "electric field gradients and quadrupole couplings", "method": {"name": "r²SCAN", "program": "dft", "known_error": "In our tests on 74 crystals, none a known magnet or with a U, 83 quadrupole couplings lay typically 10% from the measured ones, but small ones can be far off, and in four salts with nearly degenerate d orbitals Fe's Mössbauer splittings were mostly 1.6 to 3 times too large."}, "notes": ["The gradients are for atoms at rest. Vzz is the tensor's principal value of largest size. A coupling is the size of eQVzz/h, for the isotope's tabulated quadrupole moment Q (Stone, IAEA, INDC(NDS)-0833, 2021). A site's number counts its element's sites in the structure's order.", "The gradients are those of the magnetic state, whose order, uneven filling of the orbitals or slight distortion can give a site a gradient or an asymmetry that the structure's symmetry forbids. Where it makes a site's atoms differ, the largest is given. An NQR line leaves out the hyperfine field of that order, which would split it.", "The remaining notes are on the crystal's structure and ground state.", "r²SCAN puts the magnetic metals Cr, Fe and Co too low in energy beside many of their compounds, so one that has been made can seem unstable, most of all where that element is among its competing phases.", "r²SCAN can give a metal moments that are too large, or that the real one lacks, and can choose the wrong order."], "caution": "Some of these results are doubtful; see the notes after them.", "values": {"sites": {"Y": {"Vzz_1e21_V_per_m2": -2.79, "asymmetry": 0.0}, "Fe": {"Vzz_1e21_V_per_m2": 2.9, "asymmetry": 0.47}, "Co1": {"Vzz_1e21_V_per_m2": -4.57, "asymmetry": 0.18, "Vzz_axis": "at right angles to c", "isotope": "59Co", "quadrupole_coupling_size_MHz": 46.5, "highest_NQR_line_MHz": 9.92}, "Co2": {"Vzz_1e21_V_per_m2": -3.57, "asymmetry": 0.45, "Vzz_axis": "at right angles to c", "isotope": "59Co", "quadrupole_coupling_size_MHz": 36.3, "highest_NQR_line_MHz": 7.61}, "Co3": {"Vzz_1e21_V_per_m2": 2.11, "asymmetry": 0.33, "Vzz_axis": "at right angles to c", "isotope": "59Co", "quadrupole_coupling_size_MHz": 21.4, "highest_NQR_line_MHz": 4.54}}}, "structure": {"cell": {"a": 7.983, "c": 4.691}, "sites": [["Y", "2a", 0, 0, 0], ["Fe", "4g", 0.1161, 0.6161, 0], ["Co", "2c", 0, 0.5, 0.5], ["Co", "8j", 0.0679, 0.7858, 0.5], ["Co", "8k", 0.3222, 0.8222, 0.2356]], "relaxed_in": "r²SCAN", "starting_structure": "a calculated one from the Alexandria database"}, "ground_state": {"method": "r²SCAN", "program": "dft", "energy_above_hull_meV_per_atom": 56, "magnetic_order": "ferromagnetic"}, "notes_on_the_results": {"notes": ["By Löwdin's projections, Co1's d orbitals hold 7.77 electrons, and dxy + dx²−y² − (dxz + dyz)/2 − dz² is −0.08, with z along the axis of Vzz; Co2's d orbitals hold 7.79 electrons, and dxy + dx²−y² − (dxz + dyz)/2 − dz² is +0.01, with z along the axis of Vzz; Co3's d orbitals hold 7.78 electrons, and dxy + dx²−y² − (dxz + dyz)/2 − dz² is −0.01, with z along the axis of Vzz. These counts move charge from anions to cations, so they compare only between sites with like neighbours, and to about 0.03 electron. A positive imbalance makes Vzz more positive, but uneven p orbitals, which aren't counted, often outweigh it.", "At Y and Fe, a coarser mesh of k-points may change the gradient by up to a quarter, or by 0.04 × 10²¹ V/m² where it is small."]}, "run_times": {"this_property": ["r²SCAN single point with electric field gradients, 2 runs (24 atoms, spin-polarised): 4.4 min (300 k-points) and 5.9 min (648 k-points) on 16 vCPUs (Intel Xeon).", "r²SCAN single point (24 atoms, 300 k-points, spin-polarised): 3.9 min on 16 vCPUs (Intel Xeon).", "Together these used 3.8 vCPU-hours."]}}